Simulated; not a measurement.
{"formula": "CuCo2Cl6", "space_group": "C2/c", "property": "a calculation that gave no result", "of": {"calculation": "magnetocrystalline anisotropy", "settings": {"functional": "r2SCAN", "self-consistent": false}}, "method": {"name": "magnetocrystalline anisotropy, for the crystal as relaxed in r²SCAN+U+rVV10 (U = 2.3 eV on Co)", "program": "dft"}, "notes": ["The remaining notes are on the crystal's structure and ground state.", "r²SCAN binds monovalent Cu in halides too weakly against divalent Cu and the metal, by 0.3 to 0.5 eV for each Cu atom in our tests against measurement. So it makes the real CuCl, CuBr and CuI unstable, and halides with less Cu too stable.", "r²SCAN+U+rVV10 can choose the wrong magnetic order, or give one to a crystal that really has none."], "caution": "The crystal's structure or ground state is in some doubt; see the notes after the results.", "structure": {"cell": {"a": 13.361, "b": 11.38, "c": 6.202, "beta": 115.97}, "sites": [["Cu", "4e", 0, 0.1719, 0.25], ["Co", "8f", 0.1931, 0.4067, 0.3071], ["Cl", "8f", 0.1226, 0.0937, 0.6005], ["Cl", "8f", 0.1189, 0.237, 0.1088], ["Cl", "8f", 0.1299, 0.4234, 0.5925]], "relaxed_in": "r²SCAN+U+rVV10 (U = 2.3 eV on Co)", "starting_structure": "a calculated one from the Alexandria database"}, "ground_state": {"method": "r²SCAN+U+rVV10", "program": "dft", "energy_above_hull_meV_per_atom": 91, "magnetic_order": "antiferromagnetic"}, "notes_on_the_results": {"notes": ["The anisotropy is not settled, since the spins' response to spin–orbit coupling comes out unstable. An unstable response may be the method's fault, or the calculated collinear order may be no minimum.", "The remaining notes are on the crystal's structure and ground state.", "The crystal's relaxation moved far from the starting structure.", "The crystal has moments on Cu, which has no U, and in our tests on such compounds the gap in r²SCAN+U+rVV10 was typically a third of HSE06's."]}, "run_times": {"this_calculation": ["r²SCAN single point with force-theorem magnetic anisotropy, stopped by an error, 3 runs (18 atoms, 24 k-points, spin-polarised): 2.0 to 2.9 min each on 16 vCPUs (Intel Xeon), summing to 7.3 min."]}}